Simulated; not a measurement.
{"material": "amorphous SiO₂/largely crystalline HfO₂ with an oxide layer of 75% Be and 25% Th", "family": "dipole layers between amorphous silica and largely crystalline hafnia", "design": {"dopant": "Be", "codopant": "Th", "share": 25}, "added_cations_1e14_per_cm2": {"Be": 5.44, "Th": 1.81}, "method": "Learned potentials made this structure. NEP89 quenched the two films, and PET-MAD relaxed them, and then, with every mass set to 25 u, melted the middle of the stack at 5000 K, held it at 3200 K for 4.5 ps, cooled it to 1400 K in 9 ps and then to 100 K, and relaxed it. r²SCAN at 500 eV (PAW, Γ point, dipole correction) then relaxed it for up to 12 steps, towards 0.12 eV/Å. Atoms tagged 0 stayed where the potentials put them, and those tagged 2 moved as one body. The undoped stacks' and crystalline oxides' values were calculated beforehand in the DFT code, with the same PAW files. A threshold shift is the vacuum step of a blank, which is the same stack with a layer of HfO₂, less this stack's.", "check_against_measurements": "This method missed its check: for six elements, differences between mean shifts were 0.32 V off, where 0.25 was allowed and predicting no change gives 0.44. That supports a large change's direction, and not its size. The other quantities are unchecked. No measured shift was compared for Be. No measured shift was compared for Th.", "limits": "There is no silicon channel, gate metal or fixed charge, and the layer was put at the interface by hand. The potentials have no explicit long-range electrostatics. PET-MAD's energies favour large dipoles more than r²SCAN's do, so it probably exaggerates differences between layers. The slab's free faces can set its gap. The melt's height is fixed by an assumed volume for each oxide, which the added thickness mostly repeats.", "note": "This is one small glass. Its step scatters from glass to glass by 0.6 to 1.2 V, depending on the layer, so only the mean of many is a prediction. A state's shares are as the DFT code divides it among the atoms, and another division would give other shares.", "zero_of_the_shifts": "The blank only adds HfO₂ to HfO₂, which should shift nothing, yet its vacuum step lies 0.26 ± 0.05 V from that of the stack with no layer, for an unknown cause. So the zero of these shifts is unsure by about that much, and those from the blank were mostly more negative than the measured ones. This layer's mean shift is negative from the blank and positive from the stack with no layer, so the calculation doesn't show which way it moves a threshold.", "threshold_shift_of_all_cells_V": {"mean": -0.109, "standard_error": 0.065, "cells": 127, "mean_from_the_stack_with_no_layer": 0.157}, "r2SCAN": {"vacuum_step_hafnia_less_silica_eV": -1.069, "slab_gap_eV": 4.156, "highest_filled_state_shares": {"O": 0.95, "Si": 0.02, "Hf": 0.02, "Be": 0.01, "Th": 0.0}, "lowest_empty_state_shares": {"O": 0.39, "Si": 0.0, "Hf": 0.61, "Be": 0.0, "Th": 0.0}, "threshold_shift_V": 0.335, "largest_force_left_eV_per_angstrom": 0.105, "dopants": {"Be": {"effective_coordination_number": 3.2, "oxygen_bond_angstrom": 1.603, "share_of_its_oxygens_on_Si": 0.59, "share_of_its_oxygens_on_Hf": 0.47}, "Th": {"effective_coordination_number": 4.57, "oxygen_bond_angstrom": 2.268, "share_of_its_oxygens_on_Si": 0.6, "share_of_its_oxygens_on_Hf": 0.5}}, "Si_O_Si_bridges": 37, "oxygens_on_one_Si": 22, "O_O_bonds": 0}, "structure_from_the_learned_potentials": {"cell_angstrom": [10.5, 10.5, 28.0], "elements": "O O Si O O O O O O O Si O O O Si Si O O Si Si O O Si Si O O Si O Si Si O Si Si Si Si Si O Si Si O Si O Si O O O O O Si O O O O O O Si O O O O O O O Si O O Si O O O O O O Hf Hf Hf O O O Hf O O O O O Hf O O O Hf Hf Hf O O O Hf O O O O O Hf O O O O O O O Hf O O O O Hf O Hf O O Hf Hf O O O Hf O O O O O Hf O Hf Hf Hf Hf O Hf O O O Hf O Hf O O Be Th Be Be O O O O O Th Be O O Be O Be", "tags": "101000101101001011110110100000111000111111111010111100001000001000010111221122212111221111121222212112122121221211111212211122222221111211122221111111111111111111", "positions_angstrom": [[8.443, 8.659, 10.031], [10.096, 2.97, 6.04], [2.041, 8.402, 10.069], [10.276, 7.886, 8.164], [8.275, 9.634, 7.52], [0.673, 5.413, 7.282], [7.835, 4.959, 10.879], [6.567, 9.819, 5.375], [6.538, 5.875, 13.932], [7.598, 7.877, 12.498], [7.968, 6.648, 6.389], [9.218, 2.182, 13.009], [10.433, 0.871, 7.585], [6.603, 4.826, 8.382], [3.265, 6.405, 13.164], [10.237, 1.318, 6.03], [9.871, 9.05, 17.108], [4.837, 10.375, 15.696], [7.026, 5.802, 15.51], [0.01, 2.907, 9.656], [8.426, 7.992, 5.534], [4.773, 1.21, 10.871], [4.038, 2.594, 15.911], [3.906, 7.888, 7.94], [5.68, 0.209, 13.198], [9.047, 0.356, 5.406], [1.273, 0.52, 8.416], [5.052, 3.951, 6.56], [8.095, 9.594, 5.908], [8.754, 8.41, 8.472], [7.972, 7.099, 15.77], [0.906, 9.427, 12.671], [4.506, 2.634, 10.234], [2.573, 0.771, 5.876], [4.541, 2.48, 7.011], [5.128, 10.182, 6.041], [1.936, 8.668, 11.655], [5.774, 0.728, 14.685], [7.508, 9.054, 11.322], [5.685, 3.727, 10.575], [6.459, 5.071, 10.014], [4.592, 7.251, 12.518], [2.006, 4.03, 11.614], [0.646, 4.035, 10.64], [0.848, 6.882, 16.498], [2.347, 10.496, 7.312], [7.301, 0.719, 15.28], [4.578, 6.407, 7.791], [9.331, 1.074, 11.806], [9.434, 1.952, 10.437], [5.779, 6.492, 10.36], [4.625, 1.958, 17.309], [7.896, 7.128, 7.958], [5.435, 1.147, 6.722], [3.135, 2.264, 6.215], [9.962, 4.317, 7.003], [0.22, 0.24, 11.993], [4.354, 2.448, 8.617], [2.32, 7.533, 7.701], [6.473, 6.124, 6.032], [8.878, 5.3, 6.279], [1.109, 0.936, 5.195], [3.699, 8.284, 9.602], [0.96, 6.769, 8.176], [9.624, 3.639, 8.45], [4.681, 8.892, 6.926], [5.628, 5.337, 7.183], [1.298, 1.936, 9.233], [3.78, 10.468, 5.117], [1.327, 6.94, 9.788], [3.174, 3.378, 10.74], [1.341, 9.743, 9.434], [5.77, 5.635, 20.873], [7.025, 2.133, 22.454], [8.648, 3.711, 17.493], [5.902, 2.26, 18.78], [8.494, 5.638, 21.059], [5.771, 2.134, 20.872], [5.733, 0.385, 22.829], [0.724, 8.718, 15.38], [5.732, 7.39, 22.828], [5.904, 5.787, 16.685], [0.964, 4.087, 15.319], [9.43, 5.581, 17.696], [0.478, 3.886, 22.821], [9.61, 7.386, 21.347], [9.917, 0.411, 19.172], [9.963, 7.546, 19.21], [7.006, 4.063, 18.686], [3.546, 0.067, 17.187], [8.608, 0.358, 16.695], [7.028, 9.132, 22.454], [7.408, 9.409, 17.658], [3.246, 2.136, 21.068], [5.774, 9.131, 20.871], [9.608, 3.886, 21.346], [0.479, 0.385, 22.821], [5.163, 2.328, 14.784], [8.495, 9.135, 21.06], [4.45, 3.965, 19.111], [7.056, 7.175, 18.867], [4.358, 7.388, 21.359], [7.866, 4.372, 15.588], [8.175, 7.384, 22.877], [2.92, 3.886, 22.881], [2.198, 7.186, 14.21], [5.732, 3.888, 22.829], [2.949, 5.948, 17.69], [8.173, 3.886, 22.873], [1.77, 9.135, 22.454], [9.678, 3.548, 19.249], [0.478, 7.386, 22.821], [2.724, 1.61, 15.789], [9.997, 2.161, 16.971], [5.723, 5.616, 18.661], [3.548, 4.012, 16.461], [0.648, 2.185, 18.77], [0.521, 5.63, 20.865], [1.68, 3.964, 18.505], [1.772, 5.634, 22.453], [7.027, 5.636, 22.454], [1.943, 7.74, 18.985], [4.975, 0.313, 19.115], [5.904, 9.171, 11.035], [9.609, 0.387, 21.348], [3.243, 9.138, 21.068], [2.919, 0.386, 22.883], [3.244, 5.637, 21.067], [0.518, 2.134, 20.866], [8.175, 0.384, 22.876], [4.359, 0.387, 21.36], [1.852, 9.509, 16.778], [8.601, 7.511, 17.627], [0.754, 9.38, 18.686], [5.816, 8.916, 18.77], [4.36, 3.888, 21.357], [4.565, 7.212, 19.322], [2.258, 5.517, 15.617], [2.016, 0.623, 18.672], [0.52, 9.131, 20.866], [8.491, 2.135, 21.06], [1.772, 2.135, 22.453], [2.918, 7.386, 22.882], [0.868, 6.025, 18.532], [7.559, 1.81, 17.81], [4.183, 8.703, 17.612], [5.036, 7.727, 10.883], [8.151, 4.286, 12.909], [9.102, 7.381, 13.049], [3.328, 7.449, 18.288], [1.693, 9.957, 13.975], [10.253, 8.428, 13.297], [8.111, 0.007, 11.758], [1.655, 3.052, 12.848], [2.44, 5.571, 12.006], [0.798, 1.978, 14.558], [5.352, 0.146, 11.742], [3.735, 5.303, 14.241], [9.351, 5.902, 13.222], [3.171, 4.33, 18.042], [10.054, 0.086, 15.254], [6.158, 7.045, 12.974]]}, "structure_after_r2SCAN": {"cell_angstrom": [10.5, 10.5, 28.0], "elements": "O O Si O O O O O O O Si O O O Si Si O O Si Si O O Si Si O O Si O Si Si O Si Si Si Si Si O Si Si O Si O Si O O O O O Si O O O O O O Si O O O O O O O Si O O Si O O O O O O Hf Hf Hf O O O Hf O O O O O Hf O O O Hf Hf Hf O O O Hf O O O O O Hf O O O O O O O Hf O O O O Hf O Hf O O Hf Hf O O O Hf O O O O O Hf O Hf Hf Hf Hf O Hf O O O Hf O Hf O O Be Th Be Be O O O O O Th Be O O Be O Be", "tags": "101000101101001011110110100000111000111111111010111100001000001000010111221122212111221111121222212112122121221211111212211122222221111211122221111111111111111111", "positions_angstrom": [[8.494, 8.675, 10.028], [10.096, 2.97, 6.04], [2.067, 8.395, 10.023], [10.276, 7.886, 8.164], [8.275, 9.634, 7.52], [0.673, 5.413, 7.282], [7.928, 4.994, 10.779], [6.567, 9.819, 5.375], [6.695, 5.882, 13.8], [7.668, 7.943, 12.47], [7.968, 6.648, 6.389], [9.373, 2.153, 13.036], [10.433, 0.871, 7.585], [6.603, 4.826, 8.382], [3.378, 6.46, 13.066], [10.237, 1.318, 6.03], [10.105, 9.004, 16.963], [5.07, 10.337, 15.567], [7.23, 5.804, 15.354], [0.049, 2.949, 9.64], [8.426, 7.992, 5.534], [4.764, 1.272, 10.896], [4.263, 2.569, 15.768], [3.906, 7.888, 7.94], [5.873, 0.195, 13.082], [9.047, 0.356, 5.406], [1.273, 0.52, 8.416], [5.052, 3.951, 6.56], [8.095, 9.594, 5.908], [8.754, 8.41, 8.472], [8.21, 7.073, 15.613], [1.017, 9.46, 12.591], [4.542, 2.688, 10.219], [2.573, 0.771, 5.876], [4.541, 2.48, 7.011], [5.128, 10.182, 6.041], [2.038, 8.673, 11.602], [5.998, 0.705, 14.569], [7.566, 9.116, 11.302], [5.753, 3.741, 10.571], [6.51, 5.091, 10.0], [4.699, 7.322, 12.454], [2.058, 4.131, 11.534], [0.692, 4.118, 10.567], [1.08, 6.855, 16.413], [2.347, 10.496, 7.312], [7.521, 0.692, 15.152], [4.578, 6.407, 7.791], [9.443, 1.096, 11.797], [9.475, 2.032, 10.464], [5.844, 6.515, 10.338], [4.867, 1.935, 17.155], [7.896, 7.128, 7.958], [5.435, 1.147, 6.722], [3.135, 2.264, 6.215], [9.962, 4.317, 7.003], [0.339, 0.269, 11.902], [4.354, 2.448, 8.617], [2.32, 7.533, 7.701], [6.473, 6.124, 6.032], [8.878, 5.3, 6.279], [1.109, 0.936, 5.195], [3.726, 8.299, 9.576], [0.96, 6.769, 8.176], [9.624, 3.639, 8.45], [4.681, 8.892, 6.926], [5.628, 5.337, 7.183], [1.31, 1.944, 9.225], [3.78, 10.468, 5.117], [1.338, 6.935, 9.78], [3.225, 3.497, 10.649], [1.34, 9.734, 9.415], [6.046, 5.598, 20.699], [7.3, 2.096, 22.281], [8.895, 3.693, 17.321], [6.151, 2.242, 18.609], [8.769, 5.6, 20.886], [6.046, 2.096, 20.698], [6.008, 0.347, 22.655], [0.949, 8.669, 15.26], [6.007, 7.353, 22.655], [6.101, 5.8, 16.514], [1.167, 4.084, 15.287], [9.673, 5.544, 17.556], [0.754, 3.848, 22.647], [9.885, 7.348, 21.174], [10.157, 0.374, 18.994], [10.21, 7.51, 19.055], [7.234, 4.053, 18.463], [3.779, 0.037, 17.048], [8.835, 0.318, 16.57], [7.302, 9.095, 22.281], [7.649, 9.371, 17.5], [3.521, 2.099, 20.895], [6.049, 9.093, 20.697], [9.883, 3.848, 21.173], [0.754, 0.348, 22.648], [5.389, 2.3, 14.643], [8.77, 9.097, 20.887], [4.693, 3.924, 18.949], [7.286, 7.133, 18.682], [4.633, 7.351, 21.185], [8.072, 4.377, 15.434], [8.45, 7.346, 22.704], [3.195, 3.848, 22.707], [2.343, 7.224, 14.144], [6.007, 3.85, 22.656], [3.214, 5.91, 17.565], [8.448, 3.848, 22.699], [2.045, 9.097, 22.28], [9.93, 3.513, 19.078], [0.753, 7.348, 22.648], [2.948, 1.593, 15.648], [10.248, 2.141, 16.807], [5.932, 5.59, 18.481], [3.794, 3.994, 16.308], [0.895, 2.152, 18.594], [0.796, 5.592, 20.691], [1.946, 3.92, 18.369], [2.047, 5.596, 22.279], [7.302, 5.598, 22.28], [2.193, 7.707, 18.84], [5.23, 0.28, 18.942], [5.974, 9.227, 10.948], [9.884, 0.349, 21.175], [3.518, 9.101, 20.895], [3.194, 0.349, 22.71], [3.519, 5.6, 20.893], [0.793, 2.096, 20.693], [8.45, 0.347, 22.702], [4.634, 0.349, 21.186], [2.084, 9.483, 16.631], [8.846, 7.463, 17.472], [0.998, 9.334, 18.524], [6.058, 8.883, 18.592], [4.635, 3.85, 21.184], [4.808, 7.193, 19.161], [2.473, 5.493, 15.516], [2.256, 0.59, 18.531], [0.795, 9.093, 20.693], [8.766, 2.097, 20.886], [2.047, 2.098, 22.279], [3.193, 7.348, 22.708], [1.116, 5.981, 18.403], [7.813, 1.79, 17.661], [4.412, 8.666, 17.451], [5.119, 7.764, 10.849], [8.338, 4.304, 12.781], [9.192, 7.438, 12.982], [3.571, 7.425, 18.141], [1.858, 9.975, 13.86], [10.363, 8.47, 13.215], [8.216, 0.05, 11.714], [1.719, 3.146, 12.756], [2.503, 5.671, 11.916], [0.976, 1.965, 14.473], [5.417, 0.172, 11.661], [3.884, 5.321, 14.082], [9.472, 5.963, 13.099], [3.419, 4.292, 17.891], [10.259, 0.072, 15.138], [6.273, 7.074, 12.9]]}, "run_times": ["melt and quench of 2 cells with the learned potential PET-MAD, 64 runs (162 atoms): 2,350 to 7,315 s each on 4 vCPUs (AMD EPYC, Intel Xeon).", "r²SCAN relaxation, 128 runs (162 atoms): 141 to 1,270 s each on 16 vCPUs (AMD EPYC, Intel Xeon).", "HSE06 single point, 4 runs (162 atoms): 645 to 1,052 s each on 16 vCPUs (AMD EPYC, Intel Xeon)."]}